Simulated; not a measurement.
{"formula": "Sc4MgZr", "space_group": "C2/m", "property": "a calculation that gave no result", "of": {"calculation": "a calculation of field gradients", "settings": {"element": "Sc", "spin_orbit": false}}, "method": {"name": "a calculation of field gradients, for the crystal as relaxed in r²SCAN", "program": "dft"}, "notes": ["The remaining notes are on the crystal's structure and ground state.", "r²SCAN can give a metal moments that are too large, or that the real one lacks, and can choose the wrong order."], "structure": {"cell": {"a": 10.23, "b": 4.612, "c": 6.531, "beta": 109.08}, "sites": [["Sc", "4i", 0.3325, 0, 0.1751], ["Sc", "4i", 0.3347, 0, 0.6595], ["Mg", "2a", 0, 0, 0], ["Zr", "2c", 0, 0, 0.5]], "relaxed_in": "r²SCAN", "starting_structure": "a calculated one from the Alexandria database"}, "ground_state": {"method": "r²SCAN", "program": "dft", "energy_above_hull_meV_per_atom": 79, "magnetic_order": "antiferromagnetic"}, "notes_on_the_results": {"notes": ["The electrons settled in another state when they were calculated again."]}, "run_times": {"this_calculation": ["r²SCAN single point with electric field gradients, 2 runs (12 atoms, 720 k-points, spin-polarised): 4.8 min each on 16 vCPUs (AMD EPYC)."]}}